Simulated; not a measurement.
{"film": "amorphous In–Ga oxide (In:Ga = 1:5)", "defect": "an oxygen vacancy", "series": "Oxygen vacancies in amorphous In–Ga oxide (In:Ga = 1:5), from site to site", "method": "Plane-wave PAW DFT in our DFT code, at the one k-point (¼, ¼, ¼) and at the film's own fixed lattice. r²SCAN found the structures, with the middle of a smooth cutoff at 330 eV in the searches and then at 540 eV. HSE06, DD-PBE0 and HISS are single points at those structures, at 510 eV. DD-PBE0 has 1/ε∞ = 0.298 of exact exchange, by the film's calculated ε∞, and HISS is a double range-separated hybrid. An even number of electrons was relaxed without spin, and then tested for a lower magnetic state in r²SCAN, but in the hybrids only at saddles with a narrow gap. \"HSE06, relaxed\" is no single point, but has each structure converged again in HSE06. At each charge DFT relaxed starting structures about the site, and for a full shell that stayed there a learned potential proposed more. The lowest form at the site was taken, which needn't be the lowest in the cell. Where hops were searched, it then settled, step by step, into any lower minimum that it reaches with its electrons kept, either over less than 0.2 eV or, if that minimum is no hop away, by a way no higher than its lowest hop. Values are for the settled form unless they say otherwise. A vacancy lies at that O site of the perfect film which is left over when all O are matched to those by the least movement, so it can move while trapped electrons stay on some of the same metals. An ionised one often settles at another site, and its main level then includes that move. Annealing, which wasn't done, would let an ionised one find lower sites and the glass close up further about it, and so raise its levels. A formation energy has the Fermi level at the conduction edge, counts O from ½O₂ and H from ½H₂ at rest, and has Kumagai and Oba's correction for a charge's images. A level (q/q′) is the Fermi level at which those charges tie. Levels are counted from the same method's conduction edge in the perfect cell, with its atoms at rest, so a negative one is in the gap and a positive one in the band. That edge is at Γ, from a 2×2×2 mesh. Electrons that spread over more than a quarter of the atoms are the band's, and give no value. Atoms' shares and charges, lengths and harmonic wavenumbers are r²SCAN's. A free energy adds the ideal gas and three modes for each atom that comes or goes, and no other change in the film's vibrations or edges. To see whether the glass itself had relaxed, each full shell's form was undone, with any missing O put back in the best of up to 25 holes. A form one hop away wasn't, and may include such a gain. It's the end of one of the lowest few hops, and others may end lower. In, Ga and Zn count as bonded to O within 2.65, 2.35 and 2.5 Å, and to H within 2.45, 2.2 and 2.25. A bond to O is broken or made if it passes that by 0.15 Å on both sides. Coordinates are in Å from the O, the vacant site, the H or the middle of two H.", "film's_making": "The film is modelled by 8 cubic, periodic and stoichiometric cells of 180 atoms, with no surface and no hydrogen of their own. A learned potential cooled each from a melt, at 10 K/ps from 1,900 to 700 K, at no pressure. r²SCAN relaxed the cells to zero pressure, though a cube keeps a shear stress of about 1 GPa, and aged them: it put a vacancy (neutral, and +2) or a proton at each O, or a hydride beside each metal atom, relaxed, undid that and relaxed again, and kept any form that was over 0.04 eV lower with no O–O or metal–metal bond. A wider search can still find lower ones. A sputtered or ALD film isn't made so, and its structure may differ.", "known_errors": "At 34 sites r²SCAN's search was repeated with twice the effort and another seed. Of their 60 forms, 49 kept their energy within 0.05 eV. Seven came out lower, by up to 0.4 eV (about 30% of r²SCAN's gap), and four higher, by up to 0.75. Forms in five compositions were relaxed again in cells eight times as large, in r²SCAN at the lower cutoff and with no new search. Some bare vacancies then gave their electrons to the band, and fell by 0.4 to 1.5 eV (30% of r²SCAN's gap or more), so the small cell can hold forms that a film wouldn't. They were all three neutral ones whose filled level lay within 0.3 eV of the conduction edge, three of 13 from there to 0.7, and seven of nine at +1 within 0.6, but none of 13 deeper forms. With electrons kept at the defect, 39 levels moved by 0.05 eV (root mean square; 4% of that gap), and 81 formation energies by 0.06, but 20 others, in which more than five atoms move over 0.5 Å, by 0.18 (15%). At the same structures, 16 r²SCAN levels differed in VASP by 0.04 eV, and 40 formation energies by 0.07 (root mean squares; 3 and 5% of the gap). From each method's conduction edge, 29 levels lay on average 0.57 eV higher in r²SCAN than in the RPA with G₀W₀'s edge, and 0.40 higher in HSE06 (19 and 14% of G₀W₀'s gap). DD-PBE0's and HISS's differed from the RPA's by 2 and 5% of it (root mean squares), though their gaps are 17% wider. Where the ionised vacancy barely stays at its site, how far it settles depends on the search. ", "lab_check": "We found no measured thermodynamic level or formation energy of this defect in an amorphous film, so those and their trends with composition are unchecked. In crystalline ZnO, each method makes the vacancy deep, with no stable +1 charge, as is observed. Its filled level's depth there was 32% (1.0 eV) less than its absorption peak's energy in HSE06, which misses our bar of 0.8 eV, and 9 to 11% less in DD-PBE0 and HISS. With no bar set, 53 neutral vacancies' filled levels in amorphous InGaZnO₄ were compared with the mean optical depths of states in two sorts of transistor, which were put down to vacancies only by comparison with DFT. On average HSE06's were 17 and 31% too shallow, DD-PBE0's 36 and 13% too deep, and HISS's within 15%. HSE06's gap of amorphous InGaZnO₄ is 21% under measured ones, and DD-PBE0's and HISS's are 8 to 9% over.", "cell": {"atoms": "In12 Ga60 O108", "side_Å": 12.97, "film's_density_g/cm³": 5.5}, "site": "cell 1, site 116 (Ga4), an O that was chosen at random, apart from its cell's others", "that_O_in_the_perfect_film": {"its_metals_(and_how_many_O_each_has)": "Ga at 1.89 Å (4 O), Ga at 2.03 Å (5 O), Ga at 2.07 Å (6 O), Ga at 2.10 Å (5 O)", "Bader_charge_e": -1.34, "electron's_potential_energy_over_the_mean_at_O_eV": 0.28, "atoms_within_3.5_Å_xyz": "O 0.00 0.00 0.00; Ga 0.55 0.29 -1.78; Ga -1.46 0.17 1.40; Ga 0.58 -1.98 -0.21; Ga 1.46 0.27 1.49; O -0.01 0.96 2.37; O 2.04 -1.44 0.94; O 1.54 -1.26 -1.78; O -0.67 -2.20 1.36; O -1.08 -2.03 -1.45; O 1.48 1.88 -1.77; O -2.37 1.73 0.71; O 2.56 1.59 0.74; O -3.01 -0.76 0.66; O -0.74 0.55 -3.04; O -0.02 3.26 0.55; Ga 1.69 3.02 -0.18"}, "cell's_gap_eV": {"r²SCAN": 2.09, "HSE06": 3.2, "DD-PBE0": 4.38, "HISS": 4.18, "HSE06, relaxed": 3.23}, "calculated_static_permittivity_in_the_correction": 11.8, "charges": [{"charge": "+2", "starting_structures": "29, of which 2 went to another place or bonding", "film's_change": {"furthest_move": "O by 1.32 Å", "move_over_0.5_Å": "3 O and 1 Ga", "bonds_broken": "4 Ga–O", "bonds_made": "1 Ga–O"}, "atoms_within_3.5_Å_xyz": "O -0.64 0.80 -1.73; Ga 1.48 0.26 1.56; O -0.14 0.93 1.96; Ga 0.62 -2.12 -0.30; Ga -1.84 0.30 1.64; O 1.92 -1.39 0.91; O -0.64 -2.11 1.30; O -1.05 -2.08 -1.36; O 1.54 -1.36 -1.78; Ga 0.74 0.08 -2.64; O 2.41 1.51 0.53; O -3.02 -0.63 0.55; O -2.53 1.89 0.86; O -0.06 3.33 0.51", "formation_energy_eV": {"r²SCAN": 3.65, "HSE06": 3.87, "DD-PBE0": 4.91, "HISS": 4.79, "HSE06, relaxed": 3.93}, "of_which_the_images'_correction_in_r²SCAN_eV": 0.4}, {"charge": "+1", "starting_structures": "6, of which 3 gave electrons to the conduction band", "trapped_electrons": {"of_the_highest_filled_level": "Ga with 3 O has 31% (and gains 0.47 e)"}, "film's_change": {"furthest_move": "O by 0.36 Å"}, "trapped_electrons'_Kohn–Sham_level_eV": {"r²SCAN": -0.42, "HSE06": -0.84, "DD-PBE0": -1.81, "HISS": -1.3, "HSE06, relaxed": -1.01}, "formation_energy_eV": {"r²SCAN": 4.39, "HSE06": 4.48, "DD-PBE0": 5.08, "HISS": 5.23, "HSE06, relaxed": 4.52}, "of_which_the_images'_correction_in_r²SCAN_eV": 0.13}, {"charge": "0", "starting_structures": "35, of which 8 gave electrons to the conduction band", "trapped_electrons": {"of_the_highest_filled_level": "Ga with 3 O has 20% (and gains 0.72 e), Ga with 3 O has 18% (and gains 0.55 e)", "closest_of_those_metals": "Ga–Ga at 2.56 Å, against 3.76 in the perfect film"}, "film's_change": {"furthest_move": "Ga by 0.98 Å", "move_over_0.5_Å": "1 Ga and 1 O", "bonds_broken": "1 Ga–O", "bonds_made": "1 In–O"}, "atoms_within_3.5_Å_xyz": "Ga -1.20 0.40 0.47; Ga 0.31 0.28 -1.59; O -0.12 0.86 1.99; Ga 0.71 -2.14 -0.20; Ga 1.58 0.30 1.71; O 1.50 -1.18 -1.65; O 1.99 -1.37 1.01; O -0.58 -2.25 1.29; O -1.00 -2.02 -1.42; O 1.38 1.84 -1.72; O -2.79 -0.63 0.63; O -2.38 1.89 0.53; O 2.56 1.57 0.77; O -0.78 0.57 -3.08; O -0.05 3.33 0.51; Ga 1.69 2.99 -0.18; In -2.34 -2.60 0.08", "trapped_electrons'_Kohn–Sham_level_eV": {"r²SCAN": -1.52, "HSE06": -2.26, "DD-PBE0": -3.33, "HISS": -2.94, "HSE06, relaxed": -2.23}, "formation_energy_eV": {"r²SCAN": 4.35, "HSE06": 4.18, "DD-PBE0": 4.29, "HISS": 4.63, "HSE06, relaxed": 4.17}}], "level_(+2/0)_from_the_conduction_edge_eV": {"r²SCAN": 0.35, "HSE06": 0.15, "DD-PBE0": -0.31, "HISS": -0.08, "HSE06, relaxed": 0.12}, "stable_charge_at_the_conduction_edge,_before_any_hop": {"r²SCAN": "+2", "HSE06": "+2", "DD-PBE0": "0", "HISS": "0", "HSE06, relaxed": "+2"}, "those_methods_agree_on_it": false, "levels_with_every_charge_at_the_chosen_site_eV": {"(+2/+1)": {"r²SCAN": 0.74, "HSE06": 0.61, "DD-PBE0": 0.17, "HISS": 0.44, "HSE06, relaxed": 0.59}, "(+1/0)": {"r²SCAN": -0.05, "HSE06": -0.31, "DD-PBE0": -0.79, "HISS": -0.6, "HSE06, relaxed": -0.35}}, "correlation_energy_U_there,_the_second_electron's_level_less_the_first's_eV": {"r²SCAN": -0.79, "HSE06": -0.92, "DD-PBE0": -0.96, "HISS": -1.05, "HSE06, relaxed": -0.94}, "notes": ["At charge +1, in r²SCAN, the highest filled level lies over the conduction edge or within 0.6 eV of it, so in a larger cell the band may take its electrons."], "note_on_the_runs": "A run of rough relaxations has up to four, with the time of all and the steps of the longest.", "run_times": ["rough r²SCAN relaxations of a search, in our DFT code, 31 runs (179 to 180 atoms): 119 to 2,194 s each on 4 vCPUs (AMD EPYC, Intel Xeon).", "relaxations with a learned potential, and not DFT, 2 runs (179 atoms): 8 s each on one shared H100.", "r²SCAN relaxation and single point, in our DFT code, 3 runs (179 atoms): 182 to 810 s each on 8 vCPUs (AMD EPYC, Intel Xeon).", "single points in HSE06, DD-PBE0, HISS, with the search for lower states, in our DFT code, 3 runs (179 atoms): 53 to 105 s each on one H100.", "HSE06 relaxation and single point, in our DFT code, 3 runs (179 atoms): 23 to 55 s each on one H100.", "the molecule O₂ in each method, in our DFT code (2 atoms): 52 s on one H200.", "r²SCAN force constants by finite differences, in our DFT code (180 atoms): 163 s on 8 vCPUs (AMD EPYC).", "rough r²SCAN relaxations of a search, in our DFT code (180 atoms): 7 s on one H200.", "r²SCAN relaxation and single point, in our DFT code (180 atoms): 11 s on one H200.", "single points in HSE06, DD-PBE0, HISS, with the search for lower states, in our DFT code (180 atoms): 41 s on one H200.", "HSE06 relaxation and single point, in our DFT code (180 atoms): 24 s on one H200.", "single points in r²SCAN, HSE06, DD-PBE0, HISS, with the search for lower states, in our DFT code (180 atoms): 135 s on one H200.", "single points in HSE06, with the search for lower states, in our DFT code (180 atoms): 35 s on one H200."]}